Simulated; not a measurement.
{"step": "cyclo[C(C(C)(CH2))CCHC(CH2)CHCH]* + O* → cyclo[C(C(C)(CH2))CCC(CH2)CHCH]* + OH*", "face": "Ru(10-15)", "about": "Part of a network of reactions for the thermal atomic layer deposition of Ru on itself. The slab was cut from the crystal at rev-vdW-DF2's lattice (a = 2.711, c = 4.276 Å), and is 7.2 Å thick, with its lowest 50% of atoms held. It has narrow (0001) terraces, between steps of both close-packed sorts. In rev-vdW-DF2's tests of this slab with Cl, CO and an adatom, a finer k-mesh than the energies' moved an energy of adsorption by up to 0.01 eV (0.6%), a wider cell (where the site was the same) by 0.01 eV (0.6%), and more held layers by 0.13 eV (7.0%), where the percentages are of those energies' mean size.", "method": "Plane-wave PAW DFT in our DFT code. rev-vdW-DF2 made the structures and vibrations, from starts that learned potentials proposed, and r²SCAN+rVV10, optB88-vdW and RPBE are single points on those structures. optB88-vdW is close kin to rev-vdW-DF2, so their agreement shows little, and RPBE has no dispersion, so it binds large fragments too weakly. A star marks what is adsorbed. Each fragment is alone in its cell on a clean face, where a film that grows is crowded and rough. Energies are electronic, with no zero-point energy unless they say so. The slab is Ru100, with its lowest 50 atoms held, in a cell of 1.69 nm² by 25 Å, with a dipole correction. Its k-mesh is 2×2 shifted for structures and 2×2 shifted for energies, which are extrapolated from a Gaussian smearing of 0.2 eV. Each energy had a search for lower electronic states. rev-vdW-DF2's also tested for a magnet, and the other methods have spin only where it found one. Wavenumbers are with the slab held still, so by the reduced mass the stretch of a bond to one of its atoms is too low, by up to about half where that atom is much the lighter. Reactants and products are each at their lowest found, and apart, from runs that aren't among those timed here. Atoms count as bonded within 1.22 times the sum of their covalent radii plus 0.1 Å, and hollows of different stacking aren't told apart.", "search": "The learned potential PET-MAD began 18 scans and 40 guesses with the bonds half made, and refined the lowest, which it also tried at 24 other places. Another learned potential climbed from 32 copies of the lowest tops. DFT tried 2 of the lowest paths, and a lower one may exist. Moves between sites and conformers are taken to be faster than the step. One calculator jumped between all these structures, which is the likely cause of any warning on its trajectory's energy.", "known_errors": ["Against 15 barriers of small molecules on Ru, Rh, Ir and NiAl, derived from measurements (three are those of functionals that match molecular beams, one of them RPBE), the mean absolute error was 0.41 eV (46% of the mean size) in rev-vdW-DF2, 0.50 (55%) in r²SCAN+rVV10, 0.35 (39%) in optB88-vdW and 0.16 (18%) in RPBE. On average rev-vdW-DF2 put the 7 from the gas 0.56 eV (77%) too low, the 5 splittings on the surface 0.29 eV (31%) too low and the 3 recombinations 0.28 eV (22%) too high. In rev-vdW-DF2, 29 differences between them of over 0.2 eV (0.87 on average) were 58% off, and 86% had the right sign. So rev-vdW-DF2 missed our pass mark (0.2 eV and 25%, with differences under 50% off and 85% right in sign). RPBE met it. Trends between faces are barely tested. No measured case had a halogen, a precursor or a large ligand, or was on Mo or a silicide.", "A random 162 steps were searched again on PET-MAD alone, about three times as hard and from another seed. In rev-vdW-DF2 its top was over 0.1 eV lower (about 14% of a typical barrier) in 24, and that much higher in 11. Only 10 of the lower ones were converged saddles that lead to the products, and those were at most 0.5 eV lower.", "As a test of the program alone, VASP made r²SCAN+rVV10 single points on the same structures for 1099 steps of smaller fragments without spin. Its barriers differed from our DFT code's by a mean 0.004 eV (0.6% of their mean size), and by at most 0.03."], "outcome": "The top is a saddle that was converged on DFT's forces, with a negative curvature along its mode. DFT relaxations from its two sides gave the structures before and after it. Those could stop at 0.05 eV/Å, so either may be a shelf and no true minimum.", "top_above_the_reactants_eV": {"rev-vdW-DF2": 1.45, "r²SCAN+rVV10": 1.52, "optB88-vdW": 1.54, "RPBE": 1.61, "range": "0.16 eV, 10% of their mean size (0.09 eV without RPBE)"}, "reaction_energy_eV": {"rev-vdW-DF2": 0.18, "r²SCAN+rVV10": 0.18, "optB88-vdW": 0.2, "RPBE": 0.16, "range": "0.04 eV, 22% of their mean size (0.02 eV without RPBE)", "signs": "agree"}, "rates": {"about": "By transition-state theory, at kT/h over the highest in free energy of the top and the two sides, with no tunnelling, diffusion or count of equivalent paths. Where two fragments meet, a constant is per site, and is to be multiplied by both coverages. The adsorbate's atoms vibrate harmonically on a rigid slab, with imaginary modes and those under 50 cm⁻¹ raised to that, which understates the entropy of what is loosely bound.", "°C": [200, 300, 400], "forward": {"rev-vdW-DF2_zero_point_change_to_the_top_eV": -0.15, "rev-vdW-DF2_prefactor_over_the_top_at_300_°C_per_s": "1.0e+13", "log10_rate_constant_per_s": {"rev-vdW-DF2": [-0.9, 1.6, 3.4], "r²SCAN+rVV10": [-1.7, 1.0, 2.8], "optB88-vdW": [-1.9, 0.8, 2.7], "RPBE": [-2.6, 0.2, 2.2], "range": [1.7, 1.4, 1.2], "range_without_RPBE": [1.0, 0.8, 0.7]}}, "backward": {"rev-vdW-DF2_zero_point_change_to_the_top_eV": -0.15, "rev-vdW-DF2_prefactor_over_the_top_at_300_°C_per_s": "3.2e+12", "log10_rate_constant_per_s": {"rev-vdW-DF2": [0.5, 2.6, 4.1], "r²SCAN+rVV10": [-0.3, 2.0, 3.6], "optB88-vdW": [-0.3, 2.0, 3.6], "RPBE": [-1.5, 1.0, 2.7], "range": [2.0, 1.6, 1.4], "range_without_RPBE": [0.8, 0.6, 0.5]}}}, "in_rev-vdW-DF2": {"apart": {"cyclo[C(C(C)(CH2))CCHC(CH2)CHCH]*": "C to 3 Ru; C to 1 Ru (×8); C to 2 Ru", "O*": "O to 2 Ru", "cyclo[C(C(C)(CH2))CCC(CH2)CHCH]*": "C to 3 Ru; C to 1 Ru (×6); C to 2 Ru (×3)", "OH*": "O to 2 Ru"}, "along_the_path": {"before": {"eV_against_the_top_on_the_structures_mesh": -1.57, "parting_C8–H9_Å": 1.13, "forming_H9–O18_Å": 3.37, "bonded": "C to 3 Ru; C to 1 Ru (×8); C to 2 Ru; O to 2 Ru"}, "top": {"eV_against_the_top_on_the_structures_mesh": 0.0, "parting_C8–H9_Å": 1.51, "forming_H9–O18_Å": 1.31, "bonded": "C to 3 Ru; C to 1 Ru (×6); C to 2 Ru (×3); H to 1 Ru; O to 3 Ru"}, "after": {"eV_against_the_top_on_the_structures_mesh": -1.19, "parting_C8–H9_Å": 3.72, "forming_H9–O18_Å": 0.98, "bonded": "C to 3 Ru; C to 1 Ru (×6); C to 2 Ru (×3); O to 2 Ru"}}, "at_the_top": {"bonds_to_the_slab_Å": {"C1–Ru(s)": [1.98, 2.04, 2.07], "C2–Ru(s)": [2.24], "C3–Ru(s)": [2.3, 2.42], "C6–Ru(s)": [2.36], "C7–Ru(s)": [2.06, 2.27], "C8–Ru(s)": [2.21, 2.29], "H9–Ru(s)": [1.93], "C10–Ru(s)": [2.48], "C11–Ru(s)": [2.16], "C14–Ru(s)": [2.19], "C16–Ru(s)": [2.54], "O18–Ru(s)": [2.07, 2.14, 2.21]}, "own_bonds_Å": {"C1–C2": 1.46, "C2–C3": 1.45, "C2–C6": 1.47, "C6–C7": 1.49, "C7–C8": 1.46, "C8–C10": 1.48, "C10–C11": 1.45, "C10–C14": 1.44, "C6–C16": 1.44, "C14–C16": 1.43}, "bader_charge_e": -2.24, "bader_charges_e": {"C1": -0.5, "C2": -0.06, "C3": -0.23, "C6": -0.06, "C7": -0.28, "C8": -0.34, "C10": -0.05, "C11": -0.18, "C14": -0.12, "C16": -0.11, "O18": -0.93}, "work_function_eV": {"clean": 4.87, "with_it": 4.49}, "d_band_centre_of_the_bonded_atoms_when_clean_eV": -1.43, "largest_move_of_a_slab_atom_Å": 0.15, "wavenumbers_cm-1": "1656i 110 186 226 232 255 265 282 305 322 332 364 403 420 443 451 470 510 532 556 570 594 607 615 634 711 753 784 832 862 899 941 950 974 1002 1035 1087 1142 1200 1214 1248 1259 1270 1352 1378 1390 1409 1416 2796 2936 3033 3054 3066 3091", "structure_Å": "C1 0.00 0.00 -0.07; C2 1.00 -0.15 0.99; C3 1.47 1.06 1.63; H4 0.68 1.84 1.71; H5 2.07 1.01 2.55; C6 1.70 -1.44 1.13; C7 1.26 -2.70 0.47; C8 1.98 -3.94 0.66; H9 1.05 -5.01 1.19; C10 3.30 -3.93 1.34; C11 4.16 -5.09 1.48; H12 3.67 -6.07 1.37; H13 4.83 -5.06 2.36; C14 3.70 -2.69 1.96; H15 4.54 -2.72 2.66; C16 2.92 -1.50 1.88; H17 3.20 -0.69 2.56; O18 0.09 -5.90 1.22; Ru(s) 1.03 -0.96 -1.58; Ru(s) -0.29 1.48 -1.44; Ru(s) -1.69 -0.85 -0.65; Ru(s) 2.96 0.15 -0.06; Ru(s) 1.79 2.56 -0.09; Ru(s) 2.30 -3.32 -1.44; Ru(s) -0.36 -3.17 -0.71; Ru(s) 1.05 -5.55 -0.66; Ru(s) 4.40 -2.20 -0.06; Ru(s) 5.55 -4.65 -0.11; Ru(s) -1.51 -5.39 0.01; Ru(s) -0.22 -7.72 0.01"}}, "notes": ["Whatever has over nine atoms other than H is in a wider cell than the rest. Each energy is taken against its own cell's clean slab."], "notes_on_the_results": {"doubts": ["The minimum just before the top, with the reactants side by side, lies 0.12 eV below them apart, so the barrier from there is that much higher."]}, "run_times": ["a search for a fragment's poses with the learned potential PET-MAD (117 atoms): 868 s on 16 vCPUs (AMD EPYC).", "a search for a step's saddles with the learned potential PET-MAD (118 atoms): 2,142 s on 16 vCPUs (Intel Xeon).", "rev-vdW-DF2 search for a saddle and its ends in our DFT code, with the learned potential PET-MAD choosing the steps (118 atoms): 3,365 s on 16 vCPUs (AMD EPYC).", "rev-vdW-DF2 relaxation of a slab in our DFT code (100 atoms): 60 s on 16 vCPUs (AMD EPYC).", "rev-vdW-DF2 single point on a slab in our DFT code, with a search for lower electronic states, 3 runs (100 to 118 atoms): 44 to 722 s each on 16 vCPUs (AMD EPYC).", "r²SCAN+rVV10 single point on a slab in our DFT code, with a search for lower electronic states, 2 runs (100 to 118 atoms): 226 to 350 s each on 16 vCPUs (AMD EPYC).", "optB88-vdW single point on a slab in our DFT code, with a search for lower electronic states, 2 runs (100 to 118 atoms): 54 to 148 s each on 16 vCPUs (AMD EPYC, Intel Xeon).", "RPBE single point on a slab in our DFT code, with a search for lower electronic states, 2 runs (100 to 118 atoms): 59 to 65 s each on 16 vCPUs (AMD EPYC, Intel Xeon).", "searches for saddles and their ends with a learned potential, and not DFT (118 atoms): 18 s on one shared H100.", "rev-vdW-DF2 force constants of an adsorbate by finite differences in our DFT code, 3 runs (118 atoms): 1,797 to 2,505 s each on 16 vCPUs (AMD EPYC, Intel Xeon)."]}